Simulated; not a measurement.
{"film": "amorphous In₂O₃", "defect": "two H in an oxygen vacancy", "method": "Plane-wave PAW DFT in VASP 6.6.1, with the potentials In_d, Ga_d_GW, Zn, O and H, at 450 eV, in a periodic amorphous cell of about 72 metal atoms, made self-consistent at the one k-point (¼, ¼, ¼). Each run begins with a rough one in PBEsol, which in a charged cell gives a BRMIX warning, as it starts from neutral atoms. Every run is a single point at a structure that r²SCAN relaxed in our DFT code, in a cell that a learned potential had quenched. A defect's structure is a minimum from a search about one site. It needn't be the lowest there, nor its charge the stable one. The cell has one defect for about 100 O, and a uniform background cancels any charge. Its O are matched to the perfect film's by the least movement, which also names any vacant site, and a distance from the defect is from the nearest of that site and its H. r²SCAN and LAK are meta-GGAs, and HSE06 is a screened hybrid. A quadrupole coupling, as NMR sees it, is C_Q = eQV_zz/h, where V_zz is the largest principal value in size of the electric field gradient at the nucleus, with the atoms at rest and no spin. η is that tensor's asymmetry, from 0 to 1, and near 1 the sign of C_Q means little. Q is 2.85783 for ²H, −25.58 for ¹⁷O, 772 for ¹¹⁵In, 107 for ⁷¹Ga and 122 for ⁶⁷Zn, in mb (Pyykkö, Mol. Phys. 116, 1328, 2018), the last good to 8%. The cores are frozen, so their polarisation is left out. The atoms described are any H, any hydroxyl's O, the nearest metal to any H on metal and, where electrons are trapped, the nearby metal or pair of metals whose spheres gain most s electrons in r²SCAN. Beside an H, those must also match the metals that hold the electrons in our DFT code. If that leaves no O or no metal, the most changed one is added, which is that within 4 Å whose 1s level the defect moves most, up or down. In, Ga and Zn count as bonded to O within 2.65, 2.35 and 2.5 Å, and to H within 2.45, 2.2 and 2.25, and H to O within 1.3.", "film's_making": "The film is modelled by 7 cubic, periodic and stoichiometric cells of 180 atoms, with no surface and no hydrogen of their own. A learned potential cooled each from a melt, at 30 K/ps from 1,900 to 700 K, at no pressure. Most compositions were cooled more slowly, but those like this one then tend to crystallise. 5 more of this film's cells were dropped for beginning to crystallise. r²SCAN relaxed the cells to zero pressure, though a cube keeps a shear stress of about 1 GPa, and aged them: it put a vacancy (neutral, and +2) or a proton at each O, or a hydride beside each metal atom, relaxed, undid that and relaxed again, and kept any form that was over 0.04 eV lower with no O–O or metal–metal bond. A wider search can still find lower ones. A sputtered or ALD film isn't made so, and its structure may differ.", "known_errors": "Against PySCF's r²SCAN with all electrons in 11 small molecules, the gradients at In, Ga and Zn were on average 10 to 12% too small with the usual potentials, and 2 to 4% with semicore ones, which free the next s and p shells. With either they were about 4% too small at O, and 3% too large at H. In four cells of amorphous InGaZnO₄, semicore potentials raised In's by 10%, Ga's by 9% and Zn's by 4%. No value here is corrected for that. In five defects' cells with the usual potentials, a cutoff of 600 eV or four k-points moved an element's in r²SCAN by under 1% on average. No larger cell was tried, and no second code has repeated a film.", "lab_check": "Against seven measured couplings of Zn, Ga and O in crystalline oxides and hydroxides, r²SCAN's median miss was 20%, which misses our bar of 15%, LAK's 20% and HSE06's 18%. r²SCAN's were 20 to 26% too small at three Ga, 43% at the one Zn, and up to 17% too large at three O. With semicore potentials, which we tried afterwards, its median miss was 18%. We found none at In or H, or in a film.", "series": "Quadrupole couplings: pairs of H in oxygen vacancies in amorphous In₂O₃", "cell": {"name": "cell 5, site 174", "atoms_with_no_defect": "In72 O108", "side_Å": 13.43, "film's_density_g/cm³": 6.77}, "charge": "+2", "hydrogen_is": "one H on metal and a hydroxyl", "metals_about_the_vacant_site_in_the_perfect_film": "In3", "atoms_within_4_Å_of_the_defect_or_described_below,_by_their_numbers_in_this_cell,_xyz_in_Å": "the vacant site: -0.44 0.15 -0.17; H 179: 0.00 0.00 0.00; H 180: -1.96 -1.70 -1.29; O 108: -1.19 -2.30 -1.14; O 92: -3.32 -0.51 -1.49; In 60: 0.28 -1.78 0.55; In 41: 1.39 1.46 -0.32; O 121: -1.86 1.33 1.05; In 67: -1.72 0.74 -2.17; O 131: -0.13 2.07 -1.70; In 40: -2.00 -4.18 -0.16; O 146: 2.62 0.14 0.89; O 133: 1.66 -2.02 -1.02; O 74: 0.29 -1.14 2.58; In 17: -4.65 -2.42 -1.96; In 55: 0.51 -2.21 -2.71; O 84: -3.37 -4.22 -1.72; O 91: -0.27 -0.29 -3.41; In 57: -1.38 3.16 -0.02; O 174: -0.89 -2.88 -4.09; In 54: -1.23 0.79 2.90; O 93: 2.39 0.67 -2.10; O 120: 0.62 3.13 0.76; O 149: -3.80 -2.56 -3.90; O 178: -3.09 -3.43 1.35; In 22: -3.76 0.81 0.32; In 9: -2.36 -4.19 -3.64; O 111: -0.14 -3.80 0.75; O 163: -2.97 2.32 -1.25; In 24: 2.00 0.06 3.04; In 37: 3.44 -0.94 -0.98; O 171: -2.68 0.78 -4.03; O 73: 0.60 1.64 3.55", "nuclei": [{"nucleus": "²H of atom 179", "is": "an H on metal", "neighbours_(and_how_many_O_each_metal_has)": "In at 1.88 Å (4 O), In at 2.04 Å (5 O); nearest O at 2.52 and 2.69 Å", "C_Q_MHz": {"r²SCAN": 0.046, "LAK": 0.048, "HSE06": 0.048}, "η": {"r²SCAN": 0.32, "LAK": 0.31, "HSE06": 0.32}}, {"nucleus": "²H of atom 180", "is": "a hydroxyl's H", "neighbours_(and_how_many_O_each_metal_has)": "nearest O at 0.985 and 1.82 Å; its O has In at 2.27 Å (5 O), In at 2.30 Å (4 O), In at 2.31 Å (5 O)", "C_Q_MHz": {"r²SCAN": 0.231, "LAK": 0.23, "HSE06": 0.231}, "η": {"r²SCAN": 0.06, "LAK": 0.07, "HSE06": 0.06}}, {"nucleus": "¹⁷O of atom 108", "is": "a hydroxyl's O", "neighbours_(and_how_many_O_each_metal_has)": "In at 2.27 Å (5 O), In at 2.30 Å (4 O), In at 2.31 Å (5 O); H at 0.985 Å", "from_the_defect_Å": 0.99, "in_the_perfect_film": "In at 2.13 Å (5 O), In at 2.14 Å (6 O), In at 2.26 Å (5 O)", "moved_from_there_Å": 0.27, "in_the_perfect_film_in_r²SCAN": {"C_Q_MHz": 2.96, "η": 0.95}, "C_Q_MHz": {"r²SCAN": -5.21, "LAK": -5.47, "HSE06": -5.23}, "η": {"r²SCAN": 0.27, "LAK": 0.23, "HSE06": 0.3}}, {"nucleus": "¹¹⁵In of atom 60", "is": "the nearest metal to an H on metal", "neighbours": "O at 2.08, 2.10, 2.14 and 2.30 Å; H at 1.88 Å; nearest metal In at 3.29 Å", "from_the_defect_Å": 1.88, "in_the_perfect_film": "O at 2.07, 2.09, 2.11, 2.22 and 2.26 Å; nearest metal In at 3.18 Å", "moved_from_there_Å": 0.21, "in_the_perfect_film_in_r²SCAN": {"C_Q_MHz": 274, "η": 0.76}, "C_Q_MHz": {"r²SCAN": 363, "LAK": 359, "HSE06": 380}, "η": {"r²SCAN": 0.26, "LAK": 0.27, "HSE06": 0.26}}], "other_atoms_within_4_Å": {"columns": "the atom (and its neighbours), its distance from the defect in Å, C_Q in MHz in the perfect film in r²SCAN, the same here in r²SCAN, LAK and HSE06, and η here in r²SCAN", "rows": ["O 92 (In4) 1.82 2.45 -3.03 -2.83 -3.22 0.41", "In 41 (5 O and 1 H, was 6 O) 2.04 -89 131 129 140 0.90", "O 121 (In3) 2.21 4.37 5.18 4.85 5.44 0.70", "In 67 (5 O, was 6 O) 2.45 255 237 234 250 0.46", "O 131 (In5) 2.48 -1.54 -2.79 -2.71 -2.86 0.33", "In 40 (5 O) 2.73 149 -142 -142 -150 0.42", "O 146 (In4) 2.77 1.88 1.96 1.88 1.98 0.49", "O 133 (In3) 2.80 5.41 6.08 5.67 6.31 0.33", "O 74 (In4) 2.84 -1.39 -2.31 -2.05 -2.47 0.42", "In 17 (6 O) 2.86 192 196 193 209 0.85", "In 55 (5 O, was 6 O) 2.89 282 -331 -329 -351 0.59", "O 84 (In4) 2.91 -1.23 -1.08 -1.00 -1.17 0.72", "O 91 (In4) 3.06 1.53 -0.72 -0.77 -0.63 0.79", "In 57 (6 O) 3.16 -153 -71 -71 -75 0.16", "O 174 (In4) 3.22 -1.85 1.79 1.67 1.87 0.61", "In 54 (5 O) 3.23 -259 -259 -258 -276 0.58", "O 93 (In4) 3.25 -2.64 -2.95 -2.77 -3.07 0.62", "O 120 (In3) 3.28 -2.95 2.86 2.64 3.09 0.74", "O 149 (In3) 3.30 3.79 3.82 3.52 4.09 0.18", "O 178 (In3) 3.36 4.57 4.43 3.91 4.77 0.35", "In 22 (6 O, was 5 O) 3.42 245 286 284 301 0.63", "In 9 (6 O, was 5 O) 3.44 -316 -324 -322 -340 0.44", "O 111 (In3) 3.45 5.81 6.13 5.64 6.44 0.11", "O 163 (In4) 3.51 -3.06 -2.67 -2.51 -2.82 0.72", "In 24 (6 O) 3.64 -208 -206 -203 -216 0.26", "In 37 (6 O) 3.70 -149 -114 -112 -119 0.88", "O 171 (In4) 3.76 -1.85 -2.09 -1.98 -2.19 0.68", "O 73 (In4) 3.96 -1.76 -1.59 -1.47 -1.69 0.20"]}, "run_times": ["r²SCAN ground state, with core levels and field gradients, in VASP, 2 runs (180 to 181 atoms): 554 to 911 s each on 16 vCPUs (AMD EPYC).", "LAK ground state, with core levels and field gradients, in VASP (181 atoms): 826 s on 16 vCPUs (AMD EPYC).", "HSE06 ground state, with core levels and field gradients, in VASP (181 atoms): 2,593 s on 16 vCPUs (Intel Xeon)."]}